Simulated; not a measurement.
{"step": "AlH2F* → AlH2* + F*", "face": "Ru(0001)", "about": "Part of a network of reactions for the thermal atomic layer deposition of Ru on itself. The slab was cut from the crystal at rev-vdW-DF2's lattice (a = 2.711, c = 4.276 Å), and is 6.4 Å thick, with its lowest 50% of atoms held. In rev-vdW-DF2's tests of this slab with Cl, CO and an adatom, a finer k-mesh than the energies' moved an energy of adsorption by up to 0.01 eV (0.5%), a wider cell (where the site was the same) by 0.01 eV (0.6%), and more held layers by 0.07 eV (3.3%), where the percentages are of those energies' mean size.", "method": "Plane-wave PAW DFT in our DFT code. rev-vdW-DF2 made the structures and vibrations, from starts that learned potentials proposed, and r²SCAN+rVV10, optB88-vdW and RPBE are single points on those structures. optB88-vdW is close kin to rev-vdW-DF2, so their agreement shows little, and RPBE has no dispersion, so it binds large fragments too weakly. A star marks what is adsorbed. Each fragment is alone in its cell on a clean face, where a film that grows is crowded and rough. Energies are electronic, with no zero-point energy unless they say so. The slab is Ru64, with its lowest 32 atoms held, in a cell of 1.02 nm² by 22.5 Å, with a dipole correction. Its k-mesh is 2×2 shifted for structures and 3×3 shifted for energies, which are extrapolated from a Gaussian smearing of 0.2 eV. Each energy had a search for lower electronic states. rev-vdW-DF2's also tested for a magnet, and the other methods have spin only where it found one. Wavenumbers are with the slab held still, so by the reduced mass the stretch of a bond to one of its atoms is too low, by up to about half where that atom is much the lighter. Reactants and products are each at their lowest found, and apart, from runs that aren't among those timed here. Free molecules and solids were relaxed in rev-vdW-DF2 too, in cells and meshes of their own, and each method has one cutoff for them and the slab. Atoms count as bonded within 1.22 times the sum of their covalent radii plus 0.1 Å, and hollows of different stacking aren't told apart.", "search": "The learned potential PET-MAD began 18 scans and 40 guesses with the bonds half made, and refined the lowest, which it also tried at 24 other places. Another learned potential climbed from 32 copies of the lowest tops. DFT tried 4 of the lowest paths, and a lower one may exist. Moves between sites and conformers are taken to be faster than the step. One calculator jumped between all these structures, which is the likely cause of any warning on its trajectory's energy.", "known_errors": ["Against 15 barriers of small molecules on Ru, Rh, Ir and NiAl, derived from measurements (three are those of functionals that match molecular beams, one of them RPBE), the mean absolute error was 0.41 eV (46% of the mean size) in rev-vdW-DF2, 0.50 (55%) in r²SCAN+rVV10, 0.35 (39%) in optB88-vdW and 0.16 (18%) in RPBE. On average rev-vdW-DF2 put the 7 from the gas 0.56 eV (77%) too low, the 5 splittings on the surface 0.29 eV (31%) too low and the 3 recombinations 0.28 eV (22%) too high. In rev-vdW-DF2, 29 differences between them of over 0.2 eV (0.87 on average) were 58% off, and 86% had the right sign. So rev-vdW-DF2 missed our pass mark (0.2 eV and 25%, with differences under 50% off and 85% right in sign). RPBE met it. Trends between faces are barely tested. No measured case had a halogen, a precursor or a large ligand, or was on Mo or a silicide.", "In all 26 whole reactions that were checked against tabulated enthalpies (of metal halides, carbonyls and RuO₄), all four methods put the way from the gaseous precursor to the film too far uphill, by a mean 1.6 to 1.9 eV a molecule (47% to 57% of the mean size). Their spread doesn't show this error, and how it's shared among the steps is unknown.", "A random 162 steps were searched again on PET-MAD alone, about three times as hard and from another seed. In rev-vdW-DF2 its top was over 0.1 eV lower (about 14% of a typical barrier) in 24, and that much higher in 11. Only 10 of the lower ones were converged saddles that lead to the products, and those were at most 0.5 eV lower.", "As a test of the program alone, VASP made r²SCAN+rVV10 single points on the same structures for 1099 steps of smaller fragments without spin. Its barriers differed from our DFT code's by a mean 0.004 eV (0.6% of their mean size), and by at most 0.03."], "outcome": "The top is a saddle that was converged on DFT's forces, with a negative curvature along its mode. DFT relaxations from its two sides gave the structures before and after it. Those could stop at 0.05 eV/Å, so either may be a shelf and no true minimum.", "top_above_the_reactants_eV": {"rev-vdW-DF2": 1.93, "r²SCAN+rVV10": 2.03, "optB88-vdW": 1.88, "RPBE": 2.07, "range": "0.19 eV, 10% of their mean size (0.15 eV without RPBE)"}, "top_above_the_free_molecule_eV": {"rev-vdW-DF2": -1.58, "r²SCAN+rVV10": -1.99, "optB88-vdW": -1.47, "RPBE": -0.85, "range": "1.14 eV, 77% of their mean size (0.52 eV without RPBE)", "signs": "agree"}, "reaction_energy_eV": {"rev-vdW-DF2": 1.83, "r²SCAN+rVV10": 1.9, "optB88-vdW": 1.8, "RPBE": 1.97, "range": "0.17 eV, 9% of their mean size (0.10 eV without RPBE)", "signs": "agree"}, "rates": {"about": "By transition-state theory, at kT/h over the highest in free energy of the top and the two sides, with no tunnelling, diffusion or count of equivalent paths. Where two fragments meet, a constant is per site, and is to be multiplied by both coverages. The adsorbate's atoms vibrate harmonically on a rigid slab, with imaginary modes and those under 50 cm⁻¹ raised to that, which understates the entropy of what is loosely bound.", "°C": [200, 300, 400], "forward": {"rev-vdW-DF2_zero_point_change_to_the_top_eV": -0.04, "rev-vdW-DF2_prefactor_over_the_top_at_300_°C_per_s": "5.9e+12", "log10_rate_constant_per_s": {"rev-vdW-DF2": [-7.4, -3.9, -1.4], "r²SCAN+rVV10": [-8.5, -4.7, -2.1], "optB88-vdW": [-7.0, -3.5, -1.0], "RPBE": [-9.0, -5.1, -2.4], "range": [2.0, 1.6, 1.4], "range_without_RPBE": [1.5, 1.2, 1.1]}}, "backward": {"rev-vdW-DF2_zero_point_change_to_the_top_eV": 0.0, "rev-vdW-DF2_prefactor_over_the_top_at_300_°C_per_s": "3.9e+12", "log10_rate_constant_per_s": {"rev-vdW-DF2": [11.6, 11.8, 11.9], "r²SCAN+rVV10": [11.3, 11.5, 11.7], "optB88-vdW": [11.7, 11.9, 12.0], "RPBE": [11.5, 11.7, 11.8], "range": [0.4, 0.4, 0.3], "range_without_RPBE": [0.4, 0.4, 0.3]}}, "from_the_gas": {"about": "Of an ideal gas that is trapped at every collision, and then either leaves or takes this step, on 15 sites a nm².", "collisions_per_site_and_s_at_10_Pa": [12000.0, 11000.0, 9800.0], "log10_chance_per_collision": {"rev-vdW-DF2": [0.0, 0.0, 0.0], "r²SCAN+rVV10": [0.0, 0.0, 0.0], "optB88-vdW": [0.0, 0.0, 0.0], "RPBE": [0.0, 0.0, 0.0], "range": [0.0, 0.0, 0.0], "range_without_RPBE": [0.0, 0.0, 0.0]}}}, "in_rev-vdW-DF2": {"apart": {"AlH2F*": "Al to 3 Ru; H to 1 Ru (×2)", "AlH2*": "Al to 3 Ru; H to 1 Ru", "F*": "F to 3 Ru"}, "along_the_path": {"before": {"eV_against_the_top_on_the_structures_mesh": -0.89, "parting_Al1–F2_Å": 1.76, "bonded": "Al to 3 Ru; F to 1 Ru; H to 1 Ru"}, "top": {"eV_against_the_top_on_the_structures_mesh": 0.0, "parting_Al1–F2_Å": 2.76, "bonded": "Al to 3 Ru; F to 2 Ru; H to 1 Ru"}, "after": {"eV_against_the_top_on_the_structures_mesh": -0.01, "parting_Al1–F2_Å": 3.14, "bonded": "Al to 3 Ru; F to 3 Ru; H to 1 Ru"}}, "at_the_top": {"bonds_to_the_slab_Å": {"Al1–Ru(s)": [2.51, 2.53, 2.72], "F2–Ru(s)": [2.23, 2.32], "H3–Ru(s)": [1.69]}, "own_bonds_Å": {"Al1–H3": 1.89, "Al1–H4": 1.58}, "bader_charge_e": 0.11, "bader_charges_e": {"Al1": 1.86, "F2": -0.67, "H3": -0.4, "H4": -0.67}, "work_function_eV": {"clean": 5.3, "with_it": 5.35}, "d_band_centre_of_the_bonded_atoms_when_clean_eV": -1.46, "largest_move_of_a_slab_atom_Å": 0.07, "wavenumbers_cm-1": "91i 91 106 153 301 321 369 428 455 830 1677 1899", "structure_Å": "Al1 0.00 0.00 2.04; F2 -2.74 0.10 1.72; H3 -0.38 -1.82 1.69; H4 -0.05 0.13 3.62; Ru(s) -0.18 -1.50 0.04; Ru(s) -1.56 0.91 0.01; Ru(s) 1.20 0.93 0.01; Ru(s) -2.91 -1.44 0.00"}}, "notes": ["No barrier was sought between the gas and its adsorbed state."], "run_times": ["a search for a fragment's poses with the learned potential PET-MAD (68 atoms): 283 s on 16 vCPUs (Intel Xeon).", "a search for a step's saddles with the learned potential PET-MAD (68 atoms): 759 s on 16 vCPUs (AMD EPYC).", "rev-vdW-DF2 search for a saddle and its ends in our DFT code, with the learned potential PET-MAD choosing the steps, 2 runs (68 atoms): 553 to 645 s each on 16 vCPUs (Intel Xeon).", "rev-vdW-DF2 relaxation of a slab in our DFT code (64 atoms): 29 s on 16 vCPUs (AMD EPYC).", "rev-vdW-DF2 single point on a slab in our DFT code, with a search for lower electronic states, 3 runs (64 to 68 atoms): 16 to 310 s each on 16 vCPUs (AMD EPYC).", "r²SCAN+rVV10 single point on a slab in our DFT code, with a search for lower electronic states, 2 runs (64 to 68 atoms): 130 to 194 s each on 16 vCPUs (AMD EPYC, Intel Xeon).", "optB88-vdW single point on a slab in our DFT code, with a search for lower electronic states, 2 runs (64 to 68 atoms): 32 to 46 s each on 16 vCPUs (AMD EPYC).", "RPBE single point on a slab in our DFT code, with a search for lower electronic states, 2 runs (64 to 68 atoms): 24 to 30 s each on 16 vCPUs (AMD EPYC).", "searches for saddles and their ends with a learned potential, and not DFT (68 atoms): 12 s on one shared H100.", "rev-vdW-DF2 force constants of an adsorbate by finite differences in our DFT code (68 atoms): 276 s on 16 vCPUs (AMD EPYC)."]}